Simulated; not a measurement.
{"formula": "Hf4AuC2", "space_group": "Cmcm", "property": "Mössbauer parameters", "of": {"nucleus": "197Au"}, "method": {"name": "r²SCAN", "program": "dft", "known_error": "Those of linear gold(I) were 11 to 38% too small, and those of square-planar gold(III) up to 1.9 mm/s off, most of all where the measured one is near zero."}, "notes": ["Spin–orbit coupling is left out, which can move the gradients at and beside Hf and Au. In our tests it moved some heavy elements' by next to nothing, and Bi's in Bi₂Se₃ by over half.", "The line was fitted to shifts from −1.47 to +2.45 mm/s, so one outside that range may be further off."], "structure": {"cell": {"a": 3.358, "b": 11.298, "c": 11.875}, "sites": [["Hf", "4a", 0, 0, 0], ["Hf", "4c", 0, 0.4203, 0.25], ["Hf", "8f", 0, 0.2619, 0.6066], ["Au", "4c", 0, 0.1096, 0.25], ["C", "8f", 0, 0.3643, 0.058]], "relaxed_in": "r²SCAN", "starting_structure": "a calculated one from the Alexandria database"}, "values": {"sites": {"Au": {"isomer_shift_mm_per_s": null, "quadrupole_splitting_mm_per_s": 3.44, "Vzz_1e21_V_per_m2": 30.0, "asymmetry": 0.71, "Vzz_axis": "along a"}}}, "ground_state": {"method": "r²SCAN", "program": "dft", "energy_above_hull_meV_per_atom": 41, "magnetic_order": "none"}, "notes_on_the_results": {"notes": ["The parameters are for atoms at rest. Velocities are for the γ ray of 77.3 keV. The splitting has the sign of eQVzz, for the ground level's tabulated quadrupole moment Q of +547 mb (Stone, IAEA, INDC(NDS)-0833, 2021).", "At Au the isomer shift comes out as +7.26 mm/s.", "By Löwdin's projections in the DFT code, Au's d orbitals hold 9.41 electrons, and dxy + dx²−y² − (dxz + dyz)/2 − dz² is −0.02, with z along the axis of Vzz. These counts move charge from anions to cations, so they compare only between sites with like neighbours, and to about 0.03 electron. A positive imbalance makes Vzz more positive, but uneven p orbitals, which aren't counted, often outweigh it.", "The isomer shift is against a source in Pt, from the density at the nucleus by a straight line that is fitted to the measured shifts of 12 sites. It misses those by nearly a fifth of their range, so the shift isn't given as a value."]}, "run_times": {"this_property": ["r²SCAN single point with electric field gradients (14 atoms, 882 k-points): 2.2 min on 4 vCPUs (Intel Xeon).", "r²SCAN single point with electric field gradients on a coarser k-mesh as a check (14 atoms, 450 k-points): 32 s on 4 vCPUs (AMD EPYC).", "r²SCAN single point (14 atoms, 450 k-points): 31 s on 16 vCPUs (Intel Xeon).", "Together these used 19 vCPU-minutes."]}}